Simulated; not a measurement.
{"formula": "YRh8P2", "space_group": "C2/m", "property": "Bader charges", "method": {"name": "r²SCAN, with Bader's analysis of the density", "program": "our DFT code", "known_error": "In our tests on over 100 crystals, our DFT code's and VASP's mean charges of an element differed by 0.01 e in the median, and by about 0.3 e at most, in perchlorates, where our DFT code's match a calculation with all the electrons."}, "notes": ["Sites are numbered by element in the order of the structure's list, and are given only where an element's atoms differ by 0.05 e or more.", "A Bader charge is not an oxidation state: in a salt it's usually smaller, and in an alloy it also counts how the atoms share the space.", "Our own script averages the atoms' charges, and gives any maximum of the density on a bond between two like atoms of a non-metal or metalloid to those atoms.", "Electrons between the atoms, as in an electride, count as an atom's unless the density has a maximum there."], "values": {"mean_charges_e": {"Y": 1.85, "Rh": -0.22, "P": -0.04}, "charges_of_unlike_sites_e": {"Rh1": -0.18, "Rh2": -0.3, "Rh3": -0.23, "Rh4": -0.17}, "mean_basin_volumes_Å3": {"Y": 14.1, "Rh": 15.4, "P": 12.3}}, "structure": {"cell": {"a": 11.495, "b": 3.917, "c": 8.985, "beta": 126.6}, "sites": [["Y", "2a", 0, 0, 0], ["Rh", "4i", 0.0299, 0, 0.3738], ["Rh", "4i", 0.2573, 0, 0.8976], ["Rh", "4i", 0.3191, 0, 0.6493], ["Rh", "4i", 0.343, 0, 0.3597], ["P", "4i", 0.436, 0, 0.1976]], "relaxed_in": "r²SCAN", "starting_structure": "a calculated one from the Open Quantum Materials Database"}, "ground_state": {"method": "r²SCAN", "program": "our DFT code", "energy_above_hull_meV_per_atom": 65, "magnetic_order": "none"}, "run_times": {"this_property": ["Our DFT code, r²SCAN single point with Bader charges (11 atoms, 648 k-points): 24 s on 16 vCPUs (AMD EPYC)."]}}